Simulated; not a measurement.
{"formula": "CrAsO4", "space_group": "Cmmm", "property": "magnetocrystalline anisotropy and orbital moments", "method": {"name": "r²SCAN with spin–orbit coupling, in the projected form, by second variation", "program": "dft", "known_error": "On insulators with first-row d³ or high-spin d⁵ ions in our tests, it missed the measured anisotropy by up to 0.35 meV per magnetic atom. On eight of those in the DFT code, second variation missed by up to 0.13 meV, which was half of that crystal's measured value, and gave the wrong sign for one with a tiny anisotropy. r²SCAN has no unique form for spins that can tilt. On 60 random magnets with small cells, in the DFT code but with older PAW data and coarser k-meshes, the spin–orbit part in its multicollinear form, which we trust less, differed from the projected form's by a median of 21%, and had the other sign for 6. In the projected form, second variation came within 10% of self-consistent runs for 56 of the 58 of those that had both."}, "notes": ["Spin–orbit coupling is added to the collinear state by second variation. In r²SCAN the spin moments within atomic spheres are Cr ±2.32 μB. This calculation leaves out the U, so its moments and gap differ from the ground state's. Without spin–orbit coupling, and on a rough k-mesh, the gap is about 1.4 eV.", "The anisotropy is for 0 K, and includes the dipolar energy. We haven't tested the orbital moments against measurements.", "The remaining notes are on the crystal's structure and ground state.", "In our tests on oxides, the gap in r²SCAN with a U missed measured ones by 0.5 eV on average, and was about as often too wide as too narrow.", "r²SCAN+U can choose the wrong magnetic order, or give one to a crystal that really has none."], "caution": "Some of these results are doubtful; see the notes after them.", "values": {"anisotropy_constant_MJ_per_m3": 0.0046, "anisotropy_energy_meV_per_magnetic_atom": 0.0016, "easy_axis": "c", "hard_axis": "a", "direction_is_clear_of_the_known_error": false, "orbital_moments_μB": {"spins along c": {"Cr": -0.027}, "spins along b": {"Cr": -0.021}}}, "structure": {"cell": {"a": 6.166, "b": 6.41, "c": 2.89}, "sites": [["Cr", "2a", 0, 0, 0], ["As", "2c", 0.5, 0, 0.5], ["O", "4h", 0.21, 0, 0.5], ["O", "4i", 0, 0.3134, 0]], "relaxed_in": "r²SCAN+U (U = 1 eV on Cr)", "starting_structure": "a calculated one from the Alexandria database"}, "ground_state": {"method": "r²SCAN+U", "program": "dft", "energy_above_hull_meV_per_atom": 22, "magnetic_order": "antiferromagnetic"}, "notes_on_the_results": {"notes": ["In the calculated order, spins are opposed in all of the Cr–Cr pairs at 2.89 Å. The real crystal's pattern can be another.", "The easiest direction comes out as c. Spins along b cost 0.0016 meV per magnetic atom more, and along a, the hardest, 0.0126. The barrier between the first two is K = 0.0046 MJ/m³, to within about 0.0002 from the k-points and their smearing. K is less than semilocal functionals usually miss by in an insulator, so which direction is easier isn't settled.", "In meV per magnetic atom, the energy along b less that along c is made of +0.056 from spin–orbit coupling in second variation and −0.054 from the dipolar fields between the atoms (without a sample's shape). Half the change in each element's spin–orbit energy is Cr +0.054, As +0.005, O −0.003. That splits what two elements cause together equally between them, and would add up to the first part if second order were exact.", "Orbital moments are means over a site's atoms, projected on orthogonalised (Löwdin) atomic orbitals, in second variation, and positive where parallel to the atom's spin.", "The dipolar part is summed over the spin density of the run without spin–orbit coupling. It leaves out each atom's field on itself, taking an atom to be all the points that lie nearest to it. With touching spheres as the atoms, it would be −0.058 meV per magnetic atom, in place of −0.054.", "In its projected form, r²SCAN sees the spin density only along the direction that is being tested, so a tilt of the spins away from that direction has no exchange field.", "The finest k-mesh has 864 points, with a smearing of 0.05 eV. The directions are compared by their free energies at that smearing. The PAW data and the cutoff, of 594 eV, are the defaults of the DFT code.", "The remaining notes are on the crystal's structure and ground state.", "The crystal lies 22 meV per atom above another structure of this formula, one from our own calculations in space group Pbcn."]}, "run_times": {"this_property": ["r²SCAN single point (12 atoms, 108 k-points, spin-polarised): 22 s on 4 vCPUs (Intel Xeon).", "NumPy and SciPy, dipolar sum over the spin density: 12 s on 4 vCPUs (Intel Xeon).", "r²SCAN single point with force-theorem magnetic anisotropy, continued from the converged state (12 atoms, 108 k-points, 864-point k-mesh for the non-self-consistent bands, spin-polarised): 3.9 min on 4 vCPUs (Intel Xeon).", "Together these used 18 vCPU-minutes."]}}